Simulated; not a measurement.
{"formula": "KCaCrCl6", "space_group": "P-31c", "property": "Bader charges", "method": {"name": "r²SCAN+U+rVV10 (U = 1 eV on Cr), with Bader's analysis of the density", "program": "our DFT code", "known_error": "In our tests on over 100 crystals, our DFT code's and VASP's mean charges of an element differed by 0.01 e in the median, and by about 0.3 e at most, in perchlorates, where our DFT code's match a calculation with all the electrons."}, "notes": ["A Bader charge is not an oxidation state: in a salt it's usually smaller, and in an alloy it also counts how the atoms share the space.", "Our own script averages the atoms' charges, and gives any maximum of the density on a bond between two like atoms of a non-metal or metalloid to those atoms.", "The remaining notes are on the crystal's structure and ground state.", "In our tests on five chlorides and bromides, the gap in r²SCAN with a U was up to 1.5 eV too narrow.", "r²SCAN+U+rVV10 can choose the wrong magnetic order, or give one to a crystal that really has none."], "caution": "The crystal's structure or ground state is in some doubt; see the notes after the results.", "structure": {"cell": {"a": 6.688, "c": 12.854}, "sites": [["K", "2b", 0, 0, 0], ["Ca", "2c", "1/3", "2/3", 0.25], ["Cr", "2d", "2/3", "1/3", 0.25], ["Cl", "12i", 0.0398, 0.3871, 0.642]], "relaxed_in": "r²SCAN+U+rVV10 (U = 1 eV on Cr)", "starting_structure": "a calculated one from the Alexandria database"}, "values": {"mean_charges_e": {"K": 0.87, "Ca": 1.6, "Cr": 1.68, "Cl": -0.69}, "mean_basin_volumes_Å3": {"K": 21.4, "Ca": 13.2, "Cr": 9.2, "Cl": 33.4}}, "ground_state": {"method": "r²SCAN+U+rVV10", "program": "our DFT code", "energy_above_hull_meV_per_atom": 28, "magnetic_order": "ferromagnetic", "kind_of_order_is_decided_in_this_method": false}, "notes_on_the_results": {"notes": ["The remaining notes are on the crystal's structure and ground state.", "The magnetic order is undecided, since the lowest states are too close to rank with confidence."]}, "run_times": {"this_property": ["Our DFT code, r²SCAN+U+rVV10 single point with Bader charges (18 atoms, 108 k-points, spin-polarised): 70 s on 16 vCPUs (Intel Xeon)."]}}